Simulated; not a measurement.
{"material": "Tl(0001) on In₂O₃(0001) (corundum structure)", "family": "metal films on oxides and halides", "design": {"metal": "Tl(0001)", "substrate": "rh-In2O3(0001)"}, "interface": "Tl(0001) on In₂O₃(0001) (corundum structure)", "metal_structure": "hcp", "model": "A clean film on a clean face, at 0 K. It is strained to a common cell with at least six of its atoms to a layer, and never to a smaller one or a multiple of that, even where the two lattices match, so it usually meets the face at many different sites. The work of adhesion is the work to part them, or twice the metal's surface energy if that is less. The contact angle follows from it by the Young–Dupré equation.", "method": "r²SCAN+rVV10 with PAW at 450 eV, in the DFT code. The learned potential PET-MAD searched for the face's reconstruction and the film's placing, and DFT relaxed the lowest that it found, with the ceramic's lower half held and the film's outer layers rigid. There is no dipole correction. The metal's surface energy is for the film's own strain, by r²SCAN+rVV10, with its own PAW datasets and a smooth cutoff centred on 300 eV. The crystal was strained in the plane as the film is, and its planes' spacing was relaxed. A slab of eight such planes, with one cell in the plane and so no room to reconstruct, was relaxed, and counted from that crystal. With no strain that method gives 0.46 J/m², against 0.47 at 450 eV in the DFT code. Each material's crystal, the ceramic's surface energy and an insulator's band edges were calculated once beforehand, and aren't among this design's timed runs. The crystals and edges are from the DFT code, and a surface energy whose method isn't given above is from the DFT code.", "check_against_measurements": {"summary": "The work of adhesion was compared with published wetting, mostly read at second hand (Harding 1970, Ogino 1973, Li 1992, Gladkikh 2015, and others). Nearly all is of liquid drops, whose works were divided by 0.78, the median ratio of the liquids' measured tensions to the calculated surface energies. On 46 pairs, changes were 0.73 J/m² off, against 0.84 for predicting none, but changes of substrate alone were no better than predicting none, and Fe, Co and Ni on silica came out about 1 J/m² too low. So the least change is supported only for a change of metal. A single contact angle, fitted to all pairs, does better, at 0.60. Pairs that reacted in the laboratory were left out, though some are allowed here, such as Ti on MgO. The angle was not scored, and the height and the barrier are unchecked. Three pairs that were found later, on Y₂O₃ and BaTiO₃, were missed by 0.4 to 0.6 J/m², and leave those figures nearly as they are. Only 16 of the listed crystals were compared, so the rest are unchecked, as are films of Sb, Bi and compounds.", "properties": {"work of adhesion": {"bar": "missed, with an error in a change of 0.73 J/m² where at most 0.45 was allowed, and 73% of signs right where 80% were needed", "least_change_taken_as_resolved": "0.8 J/m²"}}, "failed": {"a work of adhesion's change between two substrates": "an error in a change of 0.68 J/m², against a bar of 0.45 and 0.60 for predicting no change"}}, "caution": "Some of these results are doubtful; see the notes after them.", "work_of_adhesion_J_per_m2": 0.95, "work_to_part_J_per_m2": 0.95, "work_to_part_before_sides_relax_J_per_m2": 1.7, "work_to_part_by_PET_MAD_J_per_m2": 0.83, "given_back_as_sides_relax_J_per_m2": {"film": 0.3, "ceramic": 0.45}, "contact_angle_degrees": 23, "metal_surface_energy_J_per_m2": 0.49, "ceramic_surface_energy_mean_of_both_faces_J_per_m2": 1.58, "first_layer_above_highest_ceramic_atom_angstrom": 1.85, "first_layer_to_nearest_ceramic_atom": {"Tl–In": {"least_angstrom": 2.97, "mean_angstrom": 3.18, "film_atoms": 7, "film_atoms_near_the_least": 5, "near_means_within_angstrom": 0.35}, "Tl–O": {"least_angstrom": 2.43, "mean_angstrom": 2.92, "film_atoms": 7, "film_atoms_near_the_least": 5, "near_means_within_angstrom": 0.35}}, "in_the_top_angstrom_of_a_cell_of_the_bare_face": "1 In and 3 O", "area_angstrom2": 78.5, "film_principal_strains": [0.0315, 0.0315], "angle_as_laid_between_film_shortest_in_plane_bond_and_face_shortest_repeat_degrees": 10.9, "k_mesh": [3, 3, 1], "electron_barrier_with_HSE06_edges_eV": null, "ceramic_HSE06_gap_on_its_mesh_eV": 2.8, "barrier_range_over_the_middle_atoms_eV": null, "barrier_definition": "The bulk's HSE06 conduction edge, lined up on the electrostatic potential at the slab's middle atoms, less the slab's r²SCAN+rVV10 Fermi level. The range is the span of those atoms' line-ups. That span is between single sites of a thin, relaxed slab, and isn't the mean's error. In 173 test designs the innermost atoms alone moved the mean by at most about 0.25 eV.", "bulk_HSE06_and_r2SCAN_edges_seconds_on_16_CPUs": 55, "structure_relaxed_by_PET_MAD": {"cell_angstrom": [[8.246, 4.761, 0.0], [-0.0, 9.522, 0.0], [0.0, 0.0, 29.688]], "elements": ["In", "In", "In", "O", "O", "O", "O", "O", "O", "O", "O", "O", "In", "In", "In", "In", "In", "In", "O", "O", "O", "O", "O", "O", "O", "O", "O", "In", "In", "In", "In", "In", "In", "O", "O", "O", "O", "O", "O", "O", "O", "O", "In", "In", "In", "In", "In", "In", "O", "O", "O", "O", "O", "O", "O", "O", "O", "In", "In", "In", "Tl", "Tl", "Tl", "Tl", "Tl", "Tl", "Tl", "Tl", "Tl", "Tl", "Tl", "Tl", "Tl", "Tl", "Tl", "Tl", "Tl", "Tl", "Tl", "Tl", "Tl", "Tl", "Tl", "Tl", "Tl", "Tl", "Tl", "Tl"], "positions_angstrom": [[2.747, 1.589, 5.5], [5.496, 6.35, 5.5], [8.244, 11.11, 5.5], [6.266, 11.215, 5.641], [0.769, 1.693, 5.641], [3.518, 6.454, 5.641], [6.395, 4.583, 5.643], [0.897, 4.583, 5.643], [3.646, 9.344, 5.643], [3.828, 3.248, 5.644], [6.577, 8.009, 5.644], [1.08, 8.009, 5.644], [8.245, 4.762, 6.588], [2.748, 4.762, 6.588], [5.497, 9.523, 6.588], [5.497, 3.174, 7.047], [-0.0, 3.174, 7.047], [2.749, 7.935, 7.047], [4.664, 10.962, 8.082], [7.412, 6.201, 8.082], [1.915, 6.201, 8.082], [1.918, 3.316, 8.079], [4.667, 8.077, 8.079], [7.415, 12.838, 8.079], [4.413, 4.764, 8.082], [7.161, 9.524, 8.082], [1.664, 9.524, 8.082], [2.749, 1.587, 8.978], [5.497, 6.348, 8.978], [-0.0, 6.348, 8.978], [-0.0, 0.017, 9.624], [2.728, 4.757, 9.635], [5.515, 9.508, 9.623], [3.588, 9.671, 10.547], [6.314, 4.923, 10.537], [0.817, 4.909, 10.577], [3.575, 3.007, 10.521], [6.336, 7.79, 10.603], [0.828, 7.791, 10.535], [1.083, 1.584, 10.579], [3.848, 6.354, 10.528], [6.597, 11.104, 10.548], [5.49, 12.7, 11.444], [0.007, 3.17, 11.622], [2.753, 7.931, 11.464], [2.772, 11.098, 12.015], [5.468, 6.317, 12.027], [0.006, 6.389, 12.026], [4.6, 4.628, 12.969], [7.542, 9.466, 13.081], [2.008, 9.385, 13.021], [4.659, 11.288, 12.975], [7.286, 6.51, 13.079], [1.896, 6.544, 12.971], [7.133, 12.7, 12.961], [1.682, 3.033, 13.033], [4.425, 7.885, 13.006], [0.037, 9.54, 13.618], [2.636, 4.742, 13.751], [5.551, 9.521, 13.548], [8.162, 13.05, 16.448], [10.183, 16.342, 15.616], [8.411, 19.244, 15.623], [13.607, 17.578, 14.823], [11.091, 12.61, 14.889], [14.773, 21.085, 15.608], [13.386, 14.768, 16.516], [7.408, 10.939, 18.814], [10.02, 13.844, 18.816], [8.51, 17.09, 18.632], [12.06, 16.628, 18.738], [10.899, 19.81, 18.318], [14.452, 19.116, 18.731], [13.255, 12.731, 18.824], [7.818, 13.044, 21.429], [10.174, 15.764, 21.429], [8.996, 19.164, 21.429], [12.53, 18.484, 21.429], [11.352, 12.363, 21.429], [14.886, 21.205, 21.429], [13.708, 15.084, 21.429], [7.426, 11.003, 24.188], [9.782, 13.724, 24.188], [8.604, 17.124, 24.188], [12.138, 16.444, 24.188], [10.96, 19.845, 24.188], [14.494, 19.164, 24.188], [13.316, 13.044, 24.188]]}, "structure_relaxed_by_DFT": {"cell_angstrom": [[8.246, 4.761, 0.0], [-0.0, 9.522, 0.0], [0.0, 0.0, 29.688]], "elements": ["In", "In", "In", "O", "O", "O", "O", "O", "O", "O", "O", "O", "In", "In", "In", "In", "In", "In", "O", "O", "O", "O", "O", "O", "O", "O", "O", "In", "In", "In", "In", "In", "In", "O", "O", "O", "O", "O", "O", "O", "O", "O", "In", "In", "In", "In", "In", "In", "O", "O", "O", "O", "O", "O", "O", "O", "O", "In", "In", "In", "Tl", "Tl", "Tl", "Tl", "Tl", "Tl", "Tl", "Tl", "Tl", "Tl", "Tl", "Tl", "Tl", "Tl", "Tl", "Tl", "Tl", "Tl", "Tl", "Tl", "Tl", "Tl", "Tl", "Tl", "Tl", "Tl", "Tl", "Tl"], "positions_angstrom": [[2.747, 1.589, 5.5], [5.496, 6.35, 5.5], [8.244, 11.11, 5.5], [6.266, 11.215, 5.641], [0.769, 1.693, 5.641], [3.518, 6.454, 5.641], [6.395, 4.583, 5.643], [0.897, 4.583, 5.643], [3.646, 9.344, 5.643], [3.828, 3.248, 5.644], [6.577, 8.009, 5.644], [1.08, 8.009, 5.644], [8.245, 4.762, 6.588], [2.748, 4.762, 6.588], [5.497, 9.523, 6.588], [5.497, 3.174, 7.047], [-0.0, 3.174, 7.047], [2.749, 7.935, 7.047], [4.664, 10.962, 8.082], [7.412, 6.201, 8.082], [1.915, 6.201, 8.082], [1.918, 3.316, 8.079], [4.667, 8.077, 8.079], [7.415, 12.838, 8.079], [4.413, 4.764, 8.082], [7.161, 9.524, 8.082], [1.664, 9.524, 8.082], [2.749, 1.587, 8.978], [5.497, 6.348, 8.978], [0.0, 6.348, 8.978], [-0.001, 0.015, 9.638], [2.731, 4.753, 9.65], [5.516, 9.509, 9.638], [3.584, 9.669, 10.52], [6.313, 4.918, 10.518], [0.813, 4.905, 10.555], [3.581, 3.004, 10.506], [6.34, 7.782, 10.57], [0.829, 7.786, 10.518], [1.088, 1.587, 10.555], [3.847, 6.354, 10.507], [6.598, 11.109, 10.527], [5.493, 12.697, 11.452], [0.005, 3.167, 11.606], [2.753, 7.93, 11.452], [2.774, 11.093, 12.008], [5.47, 6.323, 12.019], [0.005, 6.382, 12.021], [4.604, 4.626, 12.934], [7.519, 9.456, 13.045], [1.984, 9.373, 12.977], [4.661, 11.275, 12.951], [7.305, 6.503, 13.028], [1.909, 6.508, 12.937], [7.143, 12.697, 12.942], [1.686, 3.052, 12.996], [4.423, 7.904, 12.961], [0.025, 9.54, 13.635], [2.661, 4.725, 13.763], [5.546, 9.52, 13.609], [8.167, 12.92, 16.35], [10.114, 16.29, 15.557], [8.382, 19.188, 15.604], [13.579, 17.584, 14.84], [11.069, 12.559, 14.845], [14.855, 21.128, 15.653], [13.019, 14.737, 16.44], [7.308, 10.81, 18.574], [10.045, 13.916, 18.59], [8.634, 17.126, 18.55], [12.059, 16.776, 18.563], [10.915, 19.94, 18.128], [14.507, 19.134, 18.532], [13.335, 12.74, 18.683], [7.817, 13.052, 21.116], [10.173, 15.772, 21.116], [8.995, 19.172, 21.116], [12.529, 18.492, 21.116], [11.351, 12.371, 21.116], [14.885, 21.213, 21.116], [13.707, 15.092, 21.116], [7.424, 11.011, 23.875], [9.78, 13.732, 23.875], [8.602, 17.132, 23.875], [12.136, 16.452, 23.875], [10.958, 19.853, 23.875], [14.492, 19.172, 23.875], [13.314, 13.052, 23.875]]}, "notes_on_the_results": {"warnings": ["The first layer's atoms have moved sideways against one another by 0.7 Å in rms, so that layer has turned or rearranged under the rest of the film, and the results are for that structure. In PET-MAD this placing takes 0.83 J/m² to part, against a median of 0.83 for all 16.", "The ceramic's top, from which the height is taken, is at its highest In, and 0.68 Å above the bare face's. Of the atoms in its outer 1 Å, 3 of 3 In have risen by 0.54 to 0.68 Å. The rest have kept their heights within 0.1 Å.", "To fit the cell, the film's area is enlarged by over 5%. The metal's surface energy is that strained film's. The comparison with measurements used unstrained ones, so it doesn't test this one.", "The work to part, the contact angle and any cap on the work of adhesion are the strained film's too. A thick film or a drop would shed the strain, and its values would need a less strained cell."], "why_null": "Values of electron_barrier_with_HSE06_edges_eV and barrier_range_over_the_middle_atoms_eV that aren't known to be sound are left out."}, "run_times": ["search of a film's placings with PET-MAD (88 atoms): 53 s on 16 vCPUs (AMD EPYC).", "r²SCAN+rVV10 relaxation of a slab, 5 runs (28 to 88 atoms): 49 to 308 s each on 16 vCPUs (AMD EPYC, Intel Xeon).", "r²SCAN+rVV10 levels of a slab (88 atoms): 51 s on 16 vCPUs (AMD EPYC).", "r²SCAN+rVV10 relaxation of a metal's crystal and slab, 2 runs (2 atoms): 9 to 60 s each on 16 vCPUs (AMD EPYC, Intel Xeon)."]}